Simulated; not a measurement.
{"formula": "Ba5SrAg2", "space_group": "Immm", "property": "plasma frequency and Fermi velocity", "method": {"name": "r²SCAN", "program": "The DFT code and BoltzTraP2 26.3.1", "known_error": "In our tests on 28 metals, its plasma frequencies missed the measured ones by 13% in the median and were mostly too high, most of all in the magnets Fe and FeSn, at 1.7 and 2.6 times the measured."}, "notes": ["BoltzTraP2 interpolated the bands from 249 irreducible k-points. The sums over the Fermi surface are at 300 K, without spin–orbit coupling. The plasma frequency is Drude's, unscreened. All electrons are taken to have one mean free path λ, which isn't calculated. Correlations that make electrons heavier are left out.", "These are the figures of the magnetic order that is given, and can change much with that order.", "The remaining notes are on the crystal's structure and ground state.", "r²SCAN can give a metal moments that are too large, or that the real one lacks, and can choose the wrong order."], "caution": "The crystal's structure or ground state is in some doubt; see the notes after the results.", "values": {"plasma_frequency_eV": 2.18, "rms_fermi_velocity_1e5_m_per_s": 3.28, "resistivity_times_mean_free_path_1e-16_ohm_m2": 36.6, "lowest_plasma_frequency_eV": 1.76, "highest_plasma_frequency_eV": 2.39, "resistivity_times_mean_free_path_along_best_axis_1e-16_ohm_m2": 30.8, "resistivity_times_mean_free_path_along_worst_axis_1e-16_ohm_m2": 54.7, "spin_polarisation_of_current_percent": 16}, "structure": {"cell": {"a": 5.036, "b": 8.958, "c": 18.247}, "sites": [["Ba", "2a", 0, 0, 0], ["Ba", "8l", 0, 0.2487, 0.3417], ["Sr", "2d", 0.5, 0, 0.5], ["Ag", "4i", 0, 0, 0.1923]], "relaxed_in": "r²SCAN", "starting_structure": "a calculated one from the Alexandria database"}, "ground_state": {"method": "r²SCAN", "program": "dft", "energy_above_hull_meV_per_atom": null, "magnetic_order": "ferromagnetic", "kind_of_order_is_decided_in_this_method": false}, "notes_on_the_results": {"notes": ["The plasma frequency is 2.39 eV along b, 2.34 along a and 1.76 along c, with a root mean square of 2.18.", "The resistivity times λ is 30.8 × 10⁻¹⁶ Ω m² along a, 32.1 along b and 54.7 along c, with a harmonic mean of 36.6.", "The mean plasma frequency is 1.41 eV for the spin of the positive moments and 1.66 eV for the spin of the negative moments, which add in squares. In these sums the two spins have 0.48 and 0.39 states per eV and atom, with root-mean-square velocities of 2.86 and 3.73 × 10⁵ m/s. With one relaxation time, the current's spin polarisation is 16%, in favour of the spin of the negative moments.", "The remaining notes are on the crystal's structure and ground state.", "The magnetic order is undecided, since no order with opposed spins was tried."]}, "run_times": {"this_property": ["r²SCAN single point with band energies, 5 runs (8 atoms, 240 k-points, spin-polarised): from 45 s (bands at 42 k-points) to 81 s (bands at 320 k-points) on 16 vCPUs (AMD EPYC), summing to 5.2 min.", "BoltzTraP2, band interpolation and Boltzmann transport, 3 runs (8 atoms): from 3 s (13 bands, 42 irreducible k-points) to 3 s (15 bands, 249 irreducible k-points) on 4 vCPUs (Intel Xeon), summing to 9 s.", "Together these used 84 vCPU-minutes."]}}